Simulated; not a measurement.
{"formula": "WTeS", "space_group": "F-43m", "property": "orbital make-up of the electronic states", "method": {"name": "r²SCAN, with Löwdin's projections of the states", "program": "our DFT code", "known_error": "In our tests on 61 crystals, our DFT code and VASP agreed within 0.05 eV on a centre and 1 point on a share nine times in ten, but another choice of orbitals often changes a share by 10 to 60% of itself, and typically moves a centre by 0.1 eV, or by 0.3 for an early metal's d and 0.7 for a metal's p."}, "notes": ["Our DFT code projects the states on free atoms' orbitals, made orthogonal by Löwdin's method, and our own script averages over energy, so counts and shares are approximate.", "A shell's centre is the mean energy of the middle 80% of its filled states, over all its element's atoms, and its marks are the means around their 10% and 90% points. Its count includes its share of the bonds, so a formally empty shell has one too.", "Energies are from the Fermi level, and states are counted down to −17 eV. A shell may have gaps between its marks, so its centre is a mean and needn't be a level. Weight in a distant band can pull a mark far out, and the centre too.", "Densities of states are of both spins, and are converged to about 5%, except beside narrow peaks and in dips. Those at the Fermi level are averaged over about 0.1 eV, so beside a steep edge they take in its tail.", "The rest of the states lies in shells that aren't named, such as most elements' outer s, or in no orbital, as between the atoms. Most metals' empty p shells aren't projected on, so their neighbours' counts and shares take in part of that weight.", "These states are calculated without spin–orbit coupling, which would split Te 5p and W 5d."], "caution": "The crystal's structure or ground state is in some doubt; see the notes after the results.", "values": {"filled_shells": {"W 5d": {"electrons_per_atom": 5.0, "centre_eV": -3.09, "lower_mark_eV": null, "upper_mark_eV": -0.5}, "Te 5s": {"electrons_per_atom": 1.8, "centre_eV": -11.29, "lower_mark_eV": -12.3, "upper_mark_eV": -8.3}, "Te 5p": {"electrons_per_atom": 4.2, "centre_eV": -2.82, "lower_mark_eV": -5.5, "upper_mark_eV": -0.8}, "S 3p": {"electrons_per_atom": 4.3, "centre_eV": -4.41, "lower_mark_eV": -6.2, "upper_mark_eV": -1.9}}, "states_at_the_fermi_level_per_eV_per_atom": 0.68, "mean_states_per_eV_per_atom_in_ranges_from_the_fermi_level": {"−1.5 to 0 eV": 0.62, "−0.3 to 0 eV": 0.5, "0 to 0.3 eV": 0.77, "0 to 1.5 eV": 0.22}, "shares_at_the_fermi_level_percent": {"W 5d": 56, "Te 5p": 29, "S 3p": 11, "Te 5s": 1, "the rest": 4}, "states_at_the_fermi_level_per_eV_per_atom_of_its_element": {"W 5d": 1.13, "Te 5s": 0.015, "Te 5p": 0.58, "S 3p": 0.23}}, "structure": {"cell": {"a": 10.289}, "sites": [["W", "16e", 0.0973, 0.0973, 0.0973], ["Te", "16e", 0.3708, 0.3708, 0.3708], ["S", "16e", 0.8714, 0.8714, 0.8714]], "relaxed_in": "r²SCAN", "starting_structure": "a calculated one from the Alexandria database"}, "ground_state": {"method": "r²SCAN", "program": "our DFT code", "energy_above_hull_meV_per_atom": 78, "magnetic_order": "ferromagnetic"}, "notes_on_the_results": {"notes": ["Part of W 5d lies far down, among the s bands, which pull its lower mark down to −7.9 eV, so that isn't given as a value.", "Within 1.5 eV of the Fermi level the density of states, per eV and atom and averaged over about 0.1 eV, is highest (1.21) at the lower end of that range. Within 1.5 eV of the Fermi level it is lowest (0.000) at +1.40 eV.", "The remaining notes are on the crystal's structure and ground state.", "DFT often gives a metal weak moments that the real one lacks, so this one's may not be real.", "The moments vanish in a run with spin–orbit coupling, so the magnetic order that is given may exist only without it."]}, "run_times": {"this_property": ["Our DFT code, r²SCAN single point with density of states (12 atoms, 6×6×6 k-mesh, 11×11×11 k-mesh for the density of states, spin-polarised): 44 s on 16 vCPUs (AMD EPYC)."]}}